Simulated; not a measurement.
{"formula": "TlZnSbSe3", "space_group": "P2_1/m", "property": "orbital make-up of the electronic states", "method": {"name": "r²SCAN+rVV10, with Löwdin's projections of the states", "program": "our DFT code", "known_error": "In our tests on 61 crystals, our DFT code and VASP agreed within 0.05 eV on a centre and 1 point on a share nine times in ten, but another choice of orbitals often changes a share by 10 to 60% of itself, and typically moves a centre by 0.1 eV, or by 0.3 for an early metal's d and 0.7 for a metal's p."}, "notes": ["Our DFT code projects the states on free atoms' orbitals, made orthogonal by Löwdin's method, and our own script averages over energy, so counts and shares are approximate.", "A shell's centre is the mean energy of the middle 80% of its filled states, over all its element's atoms, and its marks are the means around their 10% and 90% points. Its count includes its share of the bonds, so a formally empty shell has one too.", "In our tests against measurement (in arXiv:1505.05245 and arXiv:2007.11150), r²SCAN put the d states of Zn and Cd 1.6 to 3.2 eV too high.", "Energies are from the valence-band top, and states are counted down to −17 eV. A shell may have gaps between its marks, so its centre is a mean and needn't be a level. Weight in a distant band can pull a mark far out, and the centre too.", "The shares of the highest filled and the lowest empty state are means over any states that are degenerate with them. Those within 0.3 eV can differ, since a flatter band nearby can outweigh that state.", "The rest of the states lies in shells that aren't named, such as most elements' outer s, or in no orbital, as between the atoms. Most metals' empty p shells aren't projected on, so their neighbours' counts and shares take in part of that weight.", "These states are calculated without spin–orbit coupling, which would split Sb 5p, Se 4p and Tl 6p.", "The remaining notes are on the crystal's structure and ground state.", "Without spin–orbit coupling, a narrow gap in r²SCAN+rVV10 of a compound of Sb, Te, Hg or Tl can be too wide as well as too narrow.", "With spin–orbit coupling a gap in r²SCAN+rVV10 is usually too narrow, so it needn't be nearer the real one than the gap without."], "values": {"filled_shells": {"Tl 6s": {"electrons_per_atom": 1.9, "centre_eV": -4.71, "lower_mark_eV": -6.3, "upper_mark_eV": -1.2}, "Tl 6p": {"electrons_per_atom": 1.0, "centre_eV": null, "lower_mark_eV": null, "upper_mark_eV": -1.1}, "Zn 3d": {"electrons_per_atom": 10.0, "centre_eV": -6.89, "lower_mark_eV": -7.1, "upper_mark_eV": -6.5}, "Sb 5s": {"electrons_per_atom": 1.9, "centre_eV": -8.29, "lower_mark_eV": -12.5, "upper_mark_eV": -0.9}, "Sb 5p": {"electrons_per_atom": 2.4, "centre_eV": null, "lower_mark_eV": null, "upper_mark_eV": -2.1}, "Se 4p": {"electrons_per_atom": 4.7, "centre_eV": -2.62, "lower_mark_eV": -5.7, "upper_mark_eV": -0.9}}, "shares_within_0.3_eV_of_the_valence_band_top_percent": {"Se 4p": 66, "Sb 5s": 12, "Tl 6s": 11, "Sb 5p": 3, "Tl 6p": 2, "the rest": 4}, "shares_within_0.3_eV_of_the_conduction_band_bottom_percent": {"Sb 5p": 48, "Tl 6p": 17, "Se 4p": 14, "Sb 5s": 1, "Tl 6s": 1, "the rest": 19}, "shares_of_the_highest_filled_state_percent": {"Se 4p": 64, "Tl 6s": 15, "Sb 5s": 13, "Tl 6p": 1, "Sb 5p": 1, "the rest": 6}, "shares_of_the_lowest_empty_state_percent": {"Sb 5p": 48, "Tl 6p": 21, "Se 4p": 10, "Sb 5s": 1, "the rest": 20}}, "structure": {"cell": {"a": 8.933, "b": 4.094, "c": 9.462, "beta": 103.42}, "sites": [["Tl", "2e", 0.1882, 0.25, 0.2309], ["Zn", "2e", 0.0845, 0.25, 0.6055], ["Sb", "2e", 0.6659, 0.25, 0.1295], ["Se", "2e", 0.1157, 0.25, 0.8719], ["Se", "2e", 0.5641, 0.25, 0.8444], ["Se", "2e", 0.8024, 0.25, 0.4791]], "relaxed_in": "r²SCAN+rVV10", "starting_structure": "a calculated one from the Alexandria database"}, "ground_state": {"method": "r²SCAN+rVV10", "program": "our DFT code", "energy_above_hull_meV_per_atom": 49, "magnetic_order": "none"}, "notes_on_the_results": {"notes": ["Part of Tl 6p lies far down, among the s bands, which pull its lower mark down to −13.4 eV, and can pull its centre too, which comes out at −4.90 eV, so neither is given as a value.", "Part of Sb 5p lies far down, among the s bands, which pull its lower mark down to −11.2 eV, and can pull its centre too, which comes out at −4.28 eV, so neither is given as a value."]}, "run_times": {"this_property": ["Our DFT code, r²SCAN+rVV10 single point with density of states (12 atoms, 54 k-points, 588-point k-mesh for the density of states): 57 s on 16 vCPUs (Intel Xeon)."]}}